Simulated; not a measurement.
{"formula": "Sr2In2O5", "space_group": "Ima2", "property": "doping limits", "method": {"name": "r²SCAN supercells of the charged native defects, at one k-point, corrected for their size, and set against HSE06's band edges", "program": "VASP 6.6.1, with our DFT code for the band edges and the permittivity, and pydefect 0.10.1 for the correction", "known_error": "Where two crystals' limits differed by 0.75 eV or more, the one with the lower value had reached the higher measured carrier density in 26 of 26 p-type pairs, mostly against three oxides, and 36 of 47 n-type ones, and in wide gaps the limits can be too hopeful by 0.7 eV or more."}, "notes": ["The limits are from vacancies of Sr, In and O; interstitial Sr, In and O; the antisites O on Sr, O on In, Sr on O, In on O, In on Sr and Sr on In. Net charges are in brackets, with any spin. With its electrons paired, each is taken at its usual charges, or, if it has none, at growing charges of both signs, up to one that is too great for it, and beyond 4 only as far as its ions' full charges lead. Unpaired electrons are tried where one of those states has a level for them. A listed state needn't be the defect's stable one anywhere in the gap, and at a high charge may include carriers that the host traps beside it. The supercell has 90 atoms, and its images lie 12.2 Å apart. There, at one mean-value k-point, away from Γ, VASP relaxed 115 defect structures with PBEsol, and then, with r²SCAN, each defect's best at each charge that it held. A relaxation stops, often at its first step in the second functional, once it is predicted to gain under 4 meV more in the first or 8 meV in the second, and that gain is counted. One that runs out of steps may have up to 50 meV left. The size correction (after Kumagai and Oba) uses a static permittivity of 11.4 to 15.8 by axis.", "A limit is the Fermi level at which the first of these native defects costs nothing, and says nothing of whether a dopant dissolves or is shallow.", "The remaining notes are on the crystal's structure and ground state.", "The gap of an oxide of Zn, Cd, In or tetravalent Sn in r²SCAN is often half the real one."], "caution": "Some of these results are doubtful; see the notes after them.", "structure": {"cell": {"a": 15.862, "b": 6.066, "c": 5.837}, "sites": [["Sr", "8c", 0.107, 0.025, 0], ["In", "4a", 0, 0, 0.4866], ["In", "4b", 0.25, 0.5634, 0.028], ["O", "4b", 0.25, 0.6178, 0.3858], ["O", "8c", 0.0161, 0.7442, 0.2403], ["O", "8c", 0.1385, 0.0782, 0.4436]], "relaxed_in": "r²SCAN", "starting_structure": "a measured one from the Crystallography Open Database"}, "values": {"host_band_gap_eV": 2.3, "p_type_limit_above_valence_band_eV": 0.18, "n_type_limit_below_conduction_band_eV": -0.48, "growth_for_these_limits": "the best for each doping"}, "ground_state": {"method": "r²SCAN", "program": "our DFT code", "energy_above_hull_meV_per_atom": 46, "magnetic_order": "none"}, "notes_on_the_results": {"notes": ["Aligned by the mean electrostatic potential, HSE06's valence-band top lies 0.61 eV below r²SCAN's, and its conduction-band bottom 0.22 eV above r²SCAN's, whose gap is 1.47 eV with the supercell's settings. The chemical potentials are bounded by the crystal's competing phases, calculated in our DFT code with r²SCAN at 0 K, and by O₂ at 1000 K and 1 bar, with free energies from CODATA and the NIST-JANAF tables. Any lower form of its own formula is ignored. These energies put the crystal 46 meV per atom above its competing phases of other formulas, so it is taken as level with them, which narrows the chemical potentials' range or fixes them.", "p-type limit: 0.18 eV, counted from the valence-band top into the gap. With the Fermi level there, the O vacancy (2+) costs nothing. By HSE06's edges that is too near the edge to tell whether p-type doping is hindered. This is with chemical potentials, counted from the elements at 0 K, of −4.85 eV for Sr, −3.22 eV for In and −1.10 eV for O, in equilibrium with O₂ gas at 1000 K and 1 bar, solid SrO from the Materials Project and solid SrIn₂O₄ from the Materials Project.", "In that growth, with the Fermi level at the valence-band top, the formation energies, in the order in which the donors would pin it, are −0.36 eV for the O vacancy (2+), 0.96 eV for interstitial In (3+), 1.62 eV for Sr on O (4+), 2.33 eV for In on O (5+), 0.95 eV for interstitial Sr (2+), 0.53 eV for In on Sr (+), 2.65 eV for In on O (3+), 3.54 eV for In on O (4+, spin 1/2), 3.02 eV for Sr on O (3+, spin 1/2), 3.02 eV for interstitial In (2+, spin 1/2), 3.80 eV for Sr on O (2+), 4.55 eV for In on O (2+, spin 1/2), 4.08 eV for O on In (+), 4.11 eV for interstitial In (+) and 6.15 eV for In on O (+). Where a defect costs more at a greater charge, by these energies it never takes that charge with the Fermi level in the gap. For O on In (3+) and a lower form of Sr on O (4+) there is only a rough estimate from PBEsol, by which each would pin the Fermi level later. Around the O vacancy (2+), its 2 nearest In (at first 2.12 Å away) move about 0.1 Å outwards.", "n-type limit: −0.48 eV, counted from the conduction-band bottom into the gap, and so inside the band. Only with the Fermi level there would interstitial O (2−) cost nothing. This is with chemical potentials, counted from the elements at 0 K, of −2.70 eV for Sr, 0.00 eV for In and −3.25 eV for O, in equilibrium with elemental In, solid SrO from the Materials Project and solid SrIn₂O₄ from the Materials Project.", "In that growth, with the Fermi level at the conduction-band bottom, the formation energies, in the order in which the acceptors would pin it, are 0.97 eV for interstitial O (2−), 0.67 eV for Sr on In (−), 2.72 eV for the In vacancy (3−), 5.15 eV for O on In (5−), 2.18 eV for the Sr vacancy (2−), 5.80 eV for O on In (4−, spin 1/2), 4.91 eV for In on O (3−), 5.60 eV for O on In (3−), 3.81 eV for Sr on O (2−), 4.06 eV for the In vacancy (2−, spin 1/2), 2.54 eV for In on Sr (−), 2.60 eV for interstitial O (−, spin 1/2), 6.28 eV for O on Sr (2−), 6.56 eV for O on In (2−, spin 1/2), 4.03 eV for In on O (−), 4.04 eV for Sr on O (−, spin 1/2), 7.78 eV for O on Sr (−, spin 1/2) and 7.95 eV for O on In (−). Where a defect costs more at a greater charge, by these energies it never takes that charge with the Fermi level in the gap. For O on Sr (4−), Sr on O (4−) and In on O (2−) there is only a rough estimate from PBEsol, by which each would pin the Fermi level later. Interstitial O (2−) has 2 In at 2.14 to 2.21 Å and 2 Sr at 2.52 Å.", "O on Sr (2+) and O on Sr (+) are left out, since each doesn't hold that charge here, and takes electrons from the valence band or from distant atoms. Whether a defect holds a charge was tested only in PBEsol or r²SCAN, so a state that is left out might be held with the Fermi level between r²SCAN's band edge and HSE06's. The p-type limit lies beyond r²SCAN's own band edge, so such a state could pin the Fermi level sooner. A hole or an electron in a wide orbital that is made of a band's own states is taken to move with that band's edge from r²SCAN to HSE06. The formation energies above include that change, which is 0.22 eV for interstitial In (2+, spin 1/2) and 0.44 eV for In on Sr (−)."]}, "run_times": {"this_property": ["Our DFT code, r²SCAN single point (18 atoms, 32 k-points): 14 s on 4 vCPUs (Intel Xeon 6975P-C).", "Our DFT code, HSE06 single point (18 atoms, 64 k-points): 2.0 min on 16 vCPUs (AMD EPYC).", "Our DFT code, r²SCAN single point with band energies (18 atoms, 64 k-points, bands at 4 k-points): 25 s on 4 vCPUs (Intel Xeon).", "Our DFT code, r²SCAN DFPT Γ-point phonons, permittivity and Born charges with their ground state (18 atoms, 120 k-points, further k-points of its own for the field's response): 1.8 min on 16 vCPUs (AMD EPYC).", "pydefect, finite-size charge corrections, 148 runs: 1 to 4 s each on 4 vCPUs, summing to 5.5 min.", "Its runs, timed or not, include those on the perfect crystal, and any on an element, but not those behind its hull of competing phases."]}}